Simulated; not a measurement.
{"formula": "PrMnB4", "space_group": "Pbam", "property": "electric field gradients and quadrupole couplings", "method": {"name": "r²SCAN", "program": "our DFT code", "known_error": "In our tests on 74 crystals, none a known magnet or with a U, 83 quadrupole couplings lay typically 10% from the measured ones, but small ones can be far off, and in four salts with nearly degenerate d orbitals Fe's Mössbauer splittings were mostly 1.6 to 3 times too large."}, "notes": ["The gradients are for atoms at rest. Vzz is the tensor's principal value of largest size. A coupling is the size of eQVzz/h, for the isotope's tabulated quadrupole moment Q (Stone, IAEA, INDC(NDS)-0833, 2021). A site's number counts its element's sites in the structure's order.", "In our tests on five metals of lanthanides with 4f in the core, each relaxed in both codes, our DFT code's and VASP's gradients at atoms other than the lanthanide and Pt differed by up to a quarter, and small ones and their asymmetries by more.", "Any hyperfine field from the 4f moments of Pr is left out.", "The remaining notes are on the crystal's structure and ground state.", "A real form can lie above another if it is made at high pressure or temperature. DFT can also misrank two forms, as r²SCAN puts rutile above anatase, and hcp Co above bcc.", "Pr is calculated as trivalent, with its 4f electrons held in the core, so their moment and levels are left out. Its PAW file is pslibrary's, regenerated with an added f projector that was set by agreement with VASP.", "r²SCAN can give a metal moments that are too large, or that the real one lacks, and can choose the wrong order."], "caution": "Some of these results are doubtful; see the notes after them.", "values": {"sites": {"Pr": {"Vzz_1e21_V_per_m2": null}, "Mn": {"Vzz_1e21_V_per_m2": -4.51, "asymmetry": 0.61, "isotope": "55Mn", "quadrupole_coupling_size_MHz": 36.0, "highest_NQR_line_MHz": 10.2}, "B1": {"Vzz_1e21_V_per_m2": -0.65, "asymmetry": 0.74, "isotope": "11B", "quadrupole_coupling_size_MHz": 0.638, "highest_NQR_line_MHz": 0.347}, "B2": {"Vzz_1e21_V_per_m2": 1.0, "asymmetry": 0.04, "Vzz_axis": "along c", "isotope": "11B", "quadrupole_coupling_size_MHz": 0.978, "highest_NQR_line_MHz": 0.489}, "B3": {"Vzz_1e21_V_per_m2": 0.65, "asymmetry": 0.54, "Vzz_axis": "along c", "isotope": "11B", "quadrupole_coupling_size_MHz": 0.642, "highest_NQR_line_MHz": 0.336}, "B4": {"Vzz_1e21_V_per_m2": 0.42, "asymmetry": 0.41, "isotope": "11B", "quadrupole_coupling_size_MHz": 0.413, "highest_NQR_line_MHz": 0.212}}}, "structure": {"cell": {"a": 6.089, "b": 11.819, "c": 3.568}, "sites": [["Pr", "4g", 0.1249, 0.1515, 0], ["Mn", "4g", 0.1311, 0.4149, 0], ["B", "4h", 0.0216, 0.6872, 0.5], ["B", "4h", 0.1106, 0.5453, 0.5], ["B", "4h", 0.1422, 0.9668, 0.5], ["B", "4h", 0.2211, 0.8175, 0.5]], "relaxed_in": "r²SCAN", "starting_structure": "a calculated one from the Materials Project"}, "ground_state": {"method": "r²SCAN", "program": "our DFT code", "energy_above_hull_meV_per_atom": 60, "magnetic_order_without_4f_moments": "antiferromagnetic"}, "notes_on_the_results": {"notes": ["In 10²¹ V/m², Vzz comes out as −2.78 (asymmetry 0.49) at Pr. That isn't given as a value, since the 4f electrons are frozen as a round shell, which leaves out their own gradient.", "By Löwdin's projections, B1's p orbital along the axis of Vzz holds 0.87 electrons, and the two across it 0.85 each on average; B2's p orbital along the axis of Vzz holds 0.88 electrons, and the two across it 0.88 each on average; B3's p orbital along the axis of Vzz holds 0.86 electrons, and the two across it 0.86 each on average. These counts move charge from anions to cations, so they compare only between sites with like neighbours, and to about 0.03 electron. In our tests an imbalance of under 0.2 electron followed the gradient poorly.", "At Mn, a coarser mesh of k-points may change the gradient by up to a quarter, or by 0.04 × 10²¹ V/m² where it is small.", "The gradients are those of the magnetic state, whose order, uneven filling of the orbitals or slight distortion can give a site a gradient or an asymmetry that the structure's symmetry forbids. Where it makes a site's atoms differ, the largest is given. Vzz runs from −0.65 to +0.64 at B1, from +0.62 to +0.65 at B3, from ±0.37 to 0.42 at B4, from −2.78 to +2.10 at Pr and from −4.51 to +4.01 at Mn. An NQR line leaves out the hyperfine field of that order, which would split it.", "The remaining notes are on the crystal's structure and ground state.", "Another structure of this formula, one built by analogy with a form of PrNiB₄, in space group I4/mmm, lies 22 meV per atom below the crystal."]}, "run_times": {"this_property": ["Our DFT code, r²SCAN single point with electric field gradients, 2 runs (48 atoms, spin-polarised): 54 s (120 k-points) and 1.8 min (216 k-points) on 16 vCPUs (AMD EPYC).", "Our DFT code, r²SCAN single point (48 atoms, 192 k-points, spin-polarised): 2.1 min on 16 vCPUs (AMD EPYC).", "Together these used 77 vCPU-minutes."]}}